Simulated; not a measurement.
{"title": "Diffusion of Pd through NiSi, by Si vacancies", "series": ["Guests in NiSi, on the Si site", "Pd in silicides, on a non-metal's site"], "method": "Plane-wave PAW DFT in our DFT code, in a neutral periodic cell of the ideal crystal, of fixed size, at 0 K, with no zero-point energy or spin–orbit coupling. The learned potential PET-MAD-S 1.6 proposed starting structures, and gives none of the values. r²SCAN relaxed them with quicker settings: a 2×2×2 k-mesh, a smearing of 0.2 eV, coarser grids, larger cores for a host's late metals, and plane waves that fade out around 390 eV. r²SCAN's energies are single points at those structures, on a 6×6×6 mesh (interpolated from a coarser one) with that cutoff at 510 eV and a search for lower electronic and magnetic states, and are extrapolated from a smearing of 0.1 eV to none. PBEsol, RPBE and optB86b-vdW gave single points on the coarse mesh, with spin only where r²SCAN has moments and with those structures stretched to each one's own lattice, and take r²SCAN's correction for the mesh.", "search": "The potential found 33 forms and tried 119 paths between them. r²SCAN then made 24 relaxations, screened the saddles that could matter by single points, and made 18 climbing-image elastic bands, from bent starts. No saddle's vibrations were calculated. The search allows one vacancy, within 4.8 Å of the guest, and at most one host atom on a wrong site, so it leaves out clusters of vacancies. This is diffusion through the perfect lattice, while in a real film grain boundaries are often much faster.", "definitions": "The migration barrier is the highest saddle of the lowest path found on which the guest can travel without end, over the defect's lowest form. The pair has to travel as a whole, so the vacancy must also get round the guest, or leave it and come back. A binding energy is positive where the two attract. The activation energies are the highest saddle over the lone guest on its site, with and without the cost of making the vacancy, and hold at low temperature while few guests are paired. But where a vacancy costs less than the binding energy, most guests on these sites are paired in equilibrium, so the one with equilibrium vacancies counts from the pair, and equals the migration barrier. Clusters aren't allowed for. A guest that prefers another sort of site has to pay that difference too. A removed host atom goes to a reservoir at either of two limits. Each is where the host meets that pure element (face-centred cubic Ni; diamond-cubic Si) or, if that comes first, where the other element's vacancies cost nothing. Each method has its own limits, which are named as in r²SCAN. These are outer bounds, which ignore antisites, the host's other compounds and any that the guest would form. A relaxation volume is by how much the defect would swell the crystal at a fixed shape (which the bulk modulus also assumes), and directions are on the conventional cell's three axes.", "known_errors": "Against measurements, the main method's activation energies with equilibrium vacancies, taken at a pure element's chemical potential or midway between the two and not at these records' narrower limits, were 51% off on average (2.25 eV, and at worst 101% too high, for Mo in MoSi₂) for 10 cases in TiC, ZrC, NbC, NiAl, MoSi₂, TiSi₂, CoSi₂ and TiN, and 9 were too high. That misses our mark for the values. The other functionals erred alike. The cell's size and the search's limits explain a part. The rest, which wasn't tested, is probably that real samples are off stoichiometry, and diffuse by clusters of defects or along boundaries. So diffusion in a real film may be many decades faster. The barrier wasn't checked apart from the other terms. In tests, a final mesh 1.6 times as dense moved 9 barriers by 0.01 eV on average (0.4% of their size, and 0.03 eV at most), and 21 vacancies' formation energies by 0.03 eV on average (1.4% of their size, and 0.13 eV at most). Cells of twice the size moved 14 barriers by 0.09 eV on average (3.0% of their size, and 0.39 eV at most), and 12 vacancies' formation energies by 0.07 eV on average (2.3% of their size, and 0.29 eV at most). VASP in our DFT code's place moved 7 barriers by 0.01 eV on average (0.3% of their size, and 0.02 eV at most), and 4 vacancies' formation energies by 0.01 eV on average (0.3% of their size, and 0.02 eV at most). The search can miss a lower path or form. Of 53 routes that a test searched again, twice as hard and with other potentials, 4 ended with a saddle or a resting form over 0.1 eV lower, and 2 with one that much higher, by up to 23% of the barrier. Binding energies are less sure in proportion. The denser mesh moved 7 of them by 0.03 eV on average (9% of their size, and 0.06 eV at most), and the larger cells moved 10 by 0.04 eV (10%, and 0.14 eV at most).", "doubts": ["Some of these results are doubtful; see the notes after them."], "host": {"name": "NiSi", "structure": "MnP type", "space_group": "Pnma (62)", "r²SCAN lattice constants, Å": [5.113, 3.343, 5.57], "r²SCAN bulk modulus, GPa": 182, "supercell": "96 sites, at least 11.14 Å from their images", "formation energy, eV per atom": {"r²SCAN": -0.47, "PBEsol": -0.59, "RPBE": -0.46, "optB86b-vdW": -0.49}, "r²SCAN mean Bader charges, e": {"Ni": -0.53, "Si": 0.53}, "r²SCAN chemical potentials, in eV from the pure elements'": {"Ni-rich": {"Ni": 0.0, "Si": -0.95}, "Si-rich": {"Ni": -0.95, "Si": 0.0}}}, "values": {"migration barrier, eV": {"r²SCAN": 1.25, "PBEsol": 1.37, "RPBE": 1.17, "optB86b-vdW": 1.28}, "vacancy's formation energy, eV": {"against pure Si": {"r²SCAN": 1.65, "PBEsol": 2.08, "RPBE": 1.49, "optB86b-vdW": 1.74}, "Ni-rich": {"r²SCAN": 0.7, "PBEsol": 0.9, "RPBE": 0.56, "optB86b-vdW": 0.76}, "Si-rich": {"r²SCAN": 1.65, "PBEsol": 2.08, "RPBE": 1.49, "optB86b-vdW": 1.74}}, "activation energy with equilibrium vacancies, eV": {"Ni-rich": {"r²SCAN": 1.99, "PBEsol": 2.17, "RPBE": 1.79, "optB86b-vdW": 2.05}, "Si-rich": {"r²SCAN": 2.93, "PBEsol": 3.35, "RPBE": 2.72, "optB86b-vdW": 3.03}}, "binding energy of the lowest pair, eV": {"r²SCAN": -0.03, "PBEsol": 0.1, "RPBE": -0.06, "optB86b-vdW": -0.01}, "activation energy at a fixed concentration of vacancies, eV": {"r²SCAN": 1.28, "PBEsol": 1.27, "RPBE": 1.23, "optB86b-vdW": 1.29}, "r²SCAN binding energy of a pair 4.6 Å apart, partly with the quicker settings, eV": -0.24, "the path's highest hop that moves the guest": {"note": "Only converged hops that the travel needs count here, and not any that merely lead to its start, so the printed path can have a higher one.", "in which": "the guest moves 2.09 Å", "its top over the lowest pair, eV": {"r²SCAN": 0.45, "PBEsol": 0.61, "RPBE": 0.38, "optB86b-vdW": 0.52}}, "directions": "That barrier is for travel along [0 1 0] or any equivalent. A vacancy that goes further than 4.8 Å from the guest wasn't tried, and might open more directions at that barrier.", "migration barrier in all three dimensions (an upper bound), eV": {"r²SCAN": 1.41, "PBEsol": 1.6, "RPBE": 1.35, "optB86b-vdW": 1.49}, "agreement": "r²SCAN, PBEsol, RPBE and optB86b-vdW put the migration barrier from 1.17 to 1.37 eV, a spread of 16% of r²SCAN's value."}, "rates": {"about": "Each is log₁₀ of a rate in s⁻¹, as ν exp(−E/kT) with that functional's energy. ν is 4.3 THz, the frequency in a sine-shaped well of the limiting hop's r²SCAN height, length and mass. That leaves out the entropy and the number of equivalent hops, which can add two or more decades, and an error of 0.1 eV is 0.75 decades at 400 °C.", "one pair's passages over the highest saddle": {"100 °C": {"r²SCAN": -4.2, "PBEsol": -5.8, "RPBE": -3.2, "optB86b-vdW": -4.6}, "400 °C": {"r²SCAN": 3.3, "PBEsol": 2.4, "RPBE": 3.9, "optB86b-vdW": 3.1}, "800 °C": {"r²SCAN": 6.8, "PBEsol": 6.2, "RPBE": 7.1, "optB86b-vdW": 6.6}}}, "the lowest form, in r²SCAN": {"form": "The guest is on a site of Si, 0.45 Å from its centre. Empty or shared sites: Ni (1.9 Å from the guest), Si (4.2 Å from the guest). An atom of Ni (2.6 Å from the guest) lies off the sites, 2.32 Å from an atom of Si.", "guest's nearest atoms' distances, Å": {"Si": [2.44, 2.66, 2.74, 2.82, 2.96, 3.01], "Ni": [2.52, 2.53, 2.61, 2.65, 2.67, 2.69, 3.13]}, "guest's Bader charge, e": -0.37, "guest's Bader volume, Å³": 15.8, "guest's moment, μB": 0.0, "relaxation volume, Å³": -5.6, "atoms around the guest (x y z from it, Å)": "Si 1.68 -1.38 1.11; Ni 0.89 2.11 -1.06; Ni -1.94 -1.61 -0.25; Ni 1.30 -1.87 -1.28; Ni -1.87 0.23 1.86; Si 1.54 1.83 1.15; Ni 0.75 0.21 2.56; Ni -1.79 1.99 -0.28; Si 2.33 0.23 -1.43; Si -0.77 -1.48 -2.28; Si -0.12 -2.95 0.20; Si -2.64 0.21 -1.42; Ni 0.72 0.27 -3.03; Si -0.88 1.94 -2.44"}, "the highest saddle, in r²SCAN": {"on a hop in which": "an atom of Si moves 3.02 Å", "that atom's nearest atoms' distances, Å": {"Ni": [2.19, 2.22, 2.22, 2.42, 2.8], "Pd": [2.23], "Si": [2.44]}, "guest's nearest atoms' distances, Å": {"Si": [2.23, 2.66, 2.9], "Ni": [2.46, 2.46, 2.49, 2.52, 2.54, 2.8]}, "guest's Bader charge, e": -0.58, "guest's Bader volume, Å³": 16.0, "guest's moment, μB": 0.0, "relaxation volume, Å³": 3.6, "atoms around the guest (x y z from it, Å)": "Si 2.13 -0.51 0.43; Ni -1.53 -1.91 -0.23; Ni -1.54 1.91 -0.20; Ni 1.32 1.89 -0.94; Ni -1.55 0.05 1.99; Ni 1.28 -1.93 -1.05; Si -2.30 0.01 -1.34; Ni 1.14 0.07 2.56; Si -0.47 1.70 -2.30; Si -0.51 -1.66 -2.36; Si 2.02 1.78 1.28; Ni 1.08 0.02 -2.99; Si 0.26 -3.23 0.46; Si 0.19 3.32 0.40"}, "path": {"about": "Energies here are r²SCAN's with the quicker settings, over form A, which is the lowest with the final ones. These hops can be repeated without end, and each round advances the guest by 1.67 Å along [0 1 0] on average.", "forms": {"A": {"energy, eV": 0.0, "form": "The guest is on a site of Si, 0.45 Å from its centre. Empty or shared sites: Ni (1.9 Å from the guest), Si (4.2 Å from the guest). An atom of Ni (2.6 Å from the guest) lies off the sites, 2.32 Å from an atom of Si."}, "B": {"energy, eV": 0.73, "form": "The guest lies off the sites, 1.04 Å from the nearest. Empty or shared sites: Ni (1.0 Å from the guest), Si (1.4 Å from the guest), Si (1.9 Å from the guest), Si (3.2 Å from the guest). An atom of Ni (2.7 Å from the guest) lies off the sites, 2.13 Å from an atom of Si. An atom of Si (2.8 Å from the guest) lies off the sites, 2.13 Å from an atom of Ni."}, "C": {"energy, eV": 0.65, "form": "The guest lies off the sites, 1.21 Å from the nearest. Empty or shared sites: Si (1.2 Å from the guest), Ni (1.2 Å from the guest), Si (1.9 Å from the guest). An atom of Ni (2.7 Å from the guest) lies off the sites, 2.12 Å from an atom of Si."}, "D": {"energy, eV": 0.34, "form": "The guest is on a site of Si, 0.33 Å from its centre. Empty site: Si (2.4 Å from the guest)."}, "E": {"energy, eV": 0.25, "form": "The guest is on a site of Si, 0.27 Å from its centre. Empty site: Si (2.9 Å from the guest)."}}, "hops": [{"from": "A", "to": "B", "in which": "an atom of Si moves 2.63 Å, an atom of Ni moves 1.36 Å and the guest moves 1.01 Å", "top, eV": 1.22}, {"from": "B", "to": "C", "in which": "an atom of Si moves 0.65 Å", "top, eV": 0.73}, {"from": "C", "to": "D", "in which": "the guest moves 1.71 Å and an atom of Ni moves 1.61 Å", "top, eV": 0.85}, {"from": "D", "to": "E", "in which": "an atom of Si moves 3.02 Å", "top, eV": 1.25}, {"from": "E", "to": "D", "in which": "an atom of Si moves 3.02 Å", "top, eV": 1.25}, {"from": "D", "to": "D", "in which": "the guest moves 2.09 Å", "top, eV": 0.46}, {"from": "D", "to": "C", "in which": "the guest moves 1.71 Å and an atom of Ni moves 1.61 Å", "top, eV": 0.85}, {"from": "C", "to": "B", "in which": "an atom of Si moves 0.65 Å", "top, eV": 0.73}, {"from": "B", "to": "A", "in which": "an atom of Si moves 2.63 Å, an atom of Ni moves 1.36 Å and the guest moves 1.01 Å", "top, eV": 1.22}]}, "notes_on_the_results": {"doubts": ["In r²SCAN the guest and a vacancy on the Si sites still repel by 0.24 eV when 4.6 Å apart. If that comes from the cell's size, that site's solution, binding and activation energies are off by up to as much.", "A host atom's hop limits the path, and atoms can take wrong sites well under its top. Cycles with two host atoms on wrong sites weren't tried, so the barrier is an upper bound.", "The host's atoms are arranged otherwise in the lowest pair than round the lone vacancy. The other methods take r²SCAN's choice for each, which may itself make their binding energies differ."]}, "run_times": ["r²SCAN relaxation of the perfect supercell, in our DFT code (96 atoms): 26 s on 16 vCPUs (AMD EPYC).", "r²SCAN single points at the full cutoff, on the fine mesh with a search for lower electronic states, and on the coarse mesh, in our DFT code, 11 runs (95 to 96 atoms): 748 to 1,988 s each on 16 vCPUs (AMD EPYC, Intel Xeon).", "single points in PBEsol, RPBE, optB86b-vdW, in our DFT code, 4 runs (95 to 96 atoms): 66 to 885 s each on 8 vCPUs (AMD EPYC).", "relaxations of a reference crystal or molecule in each functional, in our DFT code, 8 runs (1 to 8 atoms): 6 to 66 s each on 8 vCPUs (AMD EPYC, Intel Xeon).", "a search for forms and paths with the learned potential PET-MAD-S 1.6, which only proposes structures (95 atoms): 857 s on 8 vCPUs (Intel Xeon).", "a stretch of the search for the lowest path, which is many r²SCAN relaxations and elastic bands, in our DFT code, 2 runs (95 atoms): 2,064 to 2,729 s each on 16 vCPUs (Intel Xeon).", "a search for single sites' forms with the learned potential PET-MAD-S 1.6, which only proposes structures, 2 runs (95 to 96 atoms): 48 to 268 s each on 4 vCPUs (AMD EPYC, Intel Xeon).", "r²SCAN relaxations of one site, in our DFT code, 2 runs (95 to 96 atoms): 55 to 129 s each on 8 vCPUs (AMD EPYC)."]}